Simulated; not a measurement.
{"formula": "Ba8ZrTi7O24", "space_group": "I4mm", "property": "surface energy and band edges", "of": {"face": "(1 0 0)", "terminations": ["Ba7O7 (out of Ba8O8), with ZrTi7O16 at 1.99 Å beneath it as cut", "BaO (out of Ba8O8), with ZrTi7O16 at 1.95 Å beneath it as cut"]}, "method": {"name": "r²SCAN on a slab", "program": "dft"}, "notes": ["Those differ slightly, which adds to the error of any difference between the runs, and can by itself fail a check.", "The cut shares one plane's atoms unevenly between the two sides, and a face that ends in a whole plane can have very different values.", "The cut breaks 28.9 Ba–O (2.78 to 2.97 Å), 4.6 Ti–O (2.00 to 2.02 Å) and 1.5 Zr–O (2.08 Å) bonds per nm², for the two new faces together.", "The slab's two sides differ, so its energy and stress are their means, and any pair of numbers is in the order of the terminations.", "The slab is bare and stoichiometric. A learned potential (PET-OMat) chose its cut.", "The remaining notes are on the crystal's structure and ground state.", "The gap in r²SCAN is typically 20 to 30% too narrow, by our tests."], "caution": "Some of these results are doubtful; see the notes after them.", "structure": {"cell": {"a": 8.01, "c": 16.438}, "sites": [["Ba", "8c", 0.2455, 0.2455, 0], ["Ba", "8c", 0.2481, 0.2481, 0.2528], ["Zr", "2a", 0, 0, 0.6266], ["Ti", "2a", 0, 0, 0.1312], ["Ti", "2a", 0, 0, 0.3795], ["Ti", "2a", 0, 0, 0.8773], ["Ti", "4b", 0, 0.5, 0.1321], ["Ti", "4b", 0, 0.5, 0.381], ["O", "2a", 0, 0, 0.2433], ["O", "2a", 0, 0, 0.4918], ["O", "2a", 0, 0, 0.7503], ["O", "2a", 0, 0, 0.9914], ["O", "4b", 0, 0.5, 0.2431], ["O", "4b", 0, 0.5, 0.4911], ["O", "8d", 0.2487, 0, 0.1222], ["O", "8d", 0.2489, 0, 0.3712], ["O", "8d", 0.2512, 0, 0.8719], ["O", "8d", 0.2592, 0, 0.6199]], "relaxed_in": "r²SCAN", "starting_structure": "an ordered model of a disordered alloy, made by putting other elements into a structure from the Materials Project or the Crystallography Open Database and relaxing it with the learned potential PET-OMat", "slab": {"atoms": 200, "thickness_A": 20.0, "surface_cell": {"a": 8.01, "b": 16.44, "gamma": 90.0}}}, "values": {"mean_surface_energy_J_per_m2": null, "ionisation_energy_eV": null, "electron_affinity_eV": null}, "ground_state": {"method": "r²SCAN", "program": "dft", "energy_above_hull_meV_per_atom": 5, "magnetic_order": "none"}, "notes_on_the_results": {"notes": ["As cut, the slab has an electric field inside, from a polar cut or from charge that passes between its sides, and it wasn't relaxed. Another termination of this face needn't have one. Such a field tilts a slab's levels, and makes its energy depend on its thickness. So its figures are unreliable, and none is given as a value."], "on_the_method": {"known_error": "None applies, since it gives no value."}}, "run_times": {"this_property": ["The learned potential PET-OMat, first guess at the structure, which DFT may not use (40 atoms): 14 s on 4 vCPUs (AMD EPYC).", "The learned potential PET-OMat, screening and relaxations of candidate slabs, 6 runs: from 76 s (at most 128 atoms, 1 face) to 8.7 min (at most 200 atoms, 5 faces) on 16 vCPUs, summing to 23 min.", "r²SCAN single point, 20 runs: from 22 s (120 atoms, 2 k-points, cell with vacuum) to 7.6 min (200 atoms, 9 k-points, cell with vacuum) on 16 vCPUs (AMD EPYC), summing to 62 min.", "r²SCAN single point, 6 runs (40 atoms): from 24 s (3×3×3 k-mesh) to 76 s (54 k-points) on 4 vCPUs (AMD EPYC), summing to 4.6 min.", "r²SCAN single point, 2 runs (200 atoms, 28 k-points, cell with vacuum): 14 to 16 min each on 32 vCPUs (AMD EPYC).", "r²SCAN relaxation in a fixed cell, 4 runs (cell with vacuum): from 39 s (80 atoms, 4 k-points, 6 steps) to 2.5 min (200 atoms, 2 k-points, 8 steps) on 16 vCPUs, summing to 6.7 min.", "r²SCAN single point with band energies, 2 runs (cell with vacuum): 2.7 min (120 atoms, 9 k-points, bands at 10 k-points) and 8.9 min (200 atoms, 6 k-points, bands at 14 k-points) on 16 vCPUs (AMD EPYC).", "r²SCAN single point with band energies (40 atoms, 16 k-points, bands at 1 k-point): 33 s on 4 vCPUs (Intel Xeon).", "HSE06 single point (40 atoms, 16 k-points): 31 s on 16 vCPUs (AMD EPYC).", "HSE06 single point (120 atoms, 2 k-points, cell with vacuum): 54 min on 32 vCPUs (Intel Xeon).", "HSE06 single point (80 atoms, 4 k-points, cell with vacuum): 63 min on 16 vCPUs (AMD EPYC).", "r²SCAN single point, 4 runs (120 atoms, cell with vacuum): from 3.1 min (9 k-points) to 12 min (49 k-points) on 16 vCPUs, summing to 31 min.", "Together these used 98 vCPU-hours.", "These runs were for 9 cuts of its faces together."]}}